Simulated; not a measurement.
{"material": "amorphous SiO₂/largely crystalline HfO₂ with an oxide layer of 75% Lu and 25% Dy", "family": "dipole layers between amorphous silica and largely crystalline hafnia", "design": {"dopant": "Dy", "codopant": "Lu", "share": 75}, "added_cations_1e14_per_cm2": {"Dy": 1.81, "Lu": 5.44}, "method": "Learned potentials made this structure. NEP89 quenched the two films, and PET-MAD relaxed them, and then, with every mass set to 25 u, melted the middle of the stack at 5000 K, held it at 3200 K for 4.5 ps, cooled it to 1400 K in 9 ps and then to 100 K, and relaxed it. r²SCAN in our DFT code at 500 eV (PAW, Γ point, dipole correction) then relaxed it for up to 12 steps, towards 0.12 eV/Å. Atoms tagged 0 stayed where the potentials put them, and those tagged 2 moved as one body. The undoped stacks' and crystalline oxides' values were calculated beforehand in our DFT code, with the same PAW files. A threshold shift is the vacuum step of a blank, which is the same stack with a layer of HfO₂, less this stack's. The learned potential is poor for open 4f shells, so it melted Y in place of Dy, and only the DFT relaxation tells the two apart. There Dy is trivalent, with its 4f electrons held in the core, so their levels are left out of the gap.", "check_against_measurements": "This method missed its check: for six elements, differences between mean shifts were 0.32 V off, where 0.25 was allowed and predicting no change gives 0.44. That supports a large change's direction, and not its size. The other quantities are unchecked. Measured with Dy alone, in other stacks: about −0.25 V from a 1 nm cap, of which an unknown share reached the interface (Van Elshocht et al., Journal of Vacuum Science and Technology B 27, 209, 2009). No measured shift was compared for Lu.", "limits": "There is no silicon channel, gate metal or fixed charge, and the layer was put at the interface by hand. The potentials have no explicit long-range electrostatics. PET-MAD's energies favour large dipoles more than r²SCAN's do, so it probably exaggerates differences between layers. The slab's free faces can set its gap. The melt's height is fixed by an assumed volume for each oxide, which the added thickness mostly repeats.", "note": "This is one small glass. Its step scatters from glass to glass by 0.6 to 1.2 V, depending on the layer, so only the mean of many is a prediction. A state's shares are as our DFT code divides it among the atoms, and another division would give other shares.", "caution": "Some of these results are doubtful; see the notes after them.", "zero_of_the_shifts": "The blank only adds HfO₂ to HfO₂, which should shift nothing, yet its vacuum step lies 0.26 ± 0.05 V from that of the stack with no layer, for an unknown cause. So the zero of these shifts is unsure by about that much, and those from the blank were mostly more negative than the measured ones.", "threshold_shift_of_all_cells_V": {"mean": -0.384, "standard_error": 0.072, "cells": 127, "mean_from_the_stack_with_no_layer": -0.117}, "r2SCAN": {"vacuum_step_hafnia_less_silica_eV": -0.707, "slab_gap_eV": 3.975, "highest_filled_state_shares": {"Si": 0.0, "O": 0.95, "Hf": 0.05, "Lu": 0.0, "Dy": 0.0}, "lowest_empty_state_shares": {"Si": 0.02, "O": 0.54, "Hf": 0.29, "Lu": 0.1, "Dy": 0.05}, "threshold_shift_V": -0.534, "largest_force_left_eV_per_angstrom": 0.087, "dopants": {"Dy": {"effective_coordination_number": 4.29, "oxygen_bond_angstrom": 2.214, "share_of_its_oxygens_on_Si": 0.62, "share_of_its_oxygens_on_Hf": 0.5}, "Lu": {"effective_coordination_number": 5.32, "oxygen_bond_angstrom": 2.222, "share_of_its_oxygens_on_Si": 0.32, "share_of_its_oxygens_on_Hf": 0.86}}, "Si_O_Si_bridges": 41, "oxygens_on_one_Si": 14, "O_O_bonds": 0}, "structure_from_the_learned_potentials": {"cell_angstrom": [10.5, 10.5, 29.0], "elements": "Si Si O O O O Si Si O Si Si Si O O Si O O O O O Si Si Si O Si Si O O Si Si O Si O O O O O Si Si O O O O O O O O O O O Si O Si O O O Si O O O Si O O O O O O O O Si Si O O O O O Hf Hf Hf O O O Hf O O O O O Hf O Hf O Hf O O O O Hf O O Hf O Hf Hf Hf O O Hf Hf O Hf O O O O O Hf O O O O O Hf Hf Hf O Hf O Hf O O O O O O Hf O O O O O Hf O Hf O O Lu Lu O O O Lu O Dy Lu Dy O O Lu O O O O Lu", "tags": "11101110100010000010101010011111000100001110011001001010010111100110010111211111121212222121212112221222111211222212111221212112221111222222112111111111111111111111", "positions_angstrom": [[9.362, 8.434, 13.162], [8.079, 1.071, 9.115], [1.849, 5.692, 9.456], [2.651, 1.291, 7.139], [4.024, 9.902, 13.52], [8.407, 1.184, 12.918], [4.539, 10.253, 11.996], [8.625, 1.405, 6.03], [8.693, 6.488, 15.874], [2.862, 2.906, 7.07], [1.826, 6.92, 8.422], [10.411, 3.842, 5.98], [7.959, 7.716, 12.628], [6.499, 3.457, 7.303], [7.624, 4.631, 7.347], [4.256, 3.054, 6.148], [7.015, 5.874, 6.523], [8.949, 10.359, 5.607], [5.892, 9.318, 11.8], [7.37, 8.236, 5.481], [9.516, 0.657, 11.811], [3.783, 0.12, 7.177], [2.763, 4.417, 9.848], [3.461, 9.398, 6.146], [6.717, 7.96, 11.554], [7.291, 8.768, 8.688], [8.755, 1.414, 7.673], [0.074, 4.156, 12.628], [0.386, 3.238, 11.346], [8.185, 3.864, 10.124], [0.281, 1.667, 11.783], [4.251, 6.535, 11.137], [2.096, 7.242, 5.276], [6.136, 8.044, 7.798], [7.091, 1.838, 5.544], [3.07, 6.889, 12.134], [9.135, 4.276, 6.893], [0.604, 6.722, 5.764], [6.324, 7.329, 6.334], [3.176, 3.6, 8.528], [10.314, 7.116, 13.263], [9.924, 9.62, 12.217], [7.437, 2.427, 9.772], [7.843, 4.937, 8.911], [9.776, 2.42, 5.398], [7.447, 8.019, 10.107], [1.766, 8.314, 9.295], [1.421, 3.504, 6.563], [3.222, 7.095, 7.599], [9.803, 3.589, 10.158], [3.409, 7.758, 6.121], [8.639, 8.682, 7.728], [9.69, 5.277, 16.418], [4.869, 7.239, 5.612], [3.263, 9.788, 11.108], [10.0, 7.893, 5.499], [8.78, 8.806, 6.08], [4.246, 7.672, 9.96], [7.026, 10.352, 8.936], [7.738, 4.193, 11.666], [4.954, 10.225, 14.802], [5.77, 6.663, 11.761], [6.029, 9.06, 15.135], [5.224, 0.85, 6.952], [3.758, 9.966, 8.638], [1.896, 3.467, 10.816], [4.101, 5.009, 10.564], [0.204, 5.249, 5.143], [0.657, 6.54, 7.381], [3.228, 8.928, 9.738], [5.748, 2.313, 6.431], [9.079, 0.53, 10.259], [1.339, 0.623, 18.046], [5.917, 2.609, 20.24], [7.931, 2.571, 23.852], [3.517, 7.692, 17.596], [10.303, 7.964, 19.783], [4.352, 4.878, 14.914], [4.836, 7.978, 19.634], [6.163, 8.003, 18.012], [4.009, 10.238, 16.176], [2.681, 6.075, 23.845], [2.114, 2.564, 18.382], [10.372, 2.574, 23.794], [8.884, 7.551, 18.307], [7.933, 6.069, 23.846], [2.674, 9.574, 23.849], [10.326, 7.826, 21.838], [9.077, 7.822, 23.424], [0.527, 6.13, 16.758], [6.49, 9.57, 22.324], [1.197, 2.363, 20.117], [9.078, 0.82, 23.426], [5.651, 1.177, 14.653], [7.604, 4.317, 22.035], [3.796, 9.661, 19.211], [3.209, 4.203, 18.761], [3.824, 0.822, 23.424], [5.076, 0.821, 21.84], [7.606, 0.818, 22.038], [1.274, 3.41, 15.123], [5.077, 7.82, 21.837], [3.824, 7.823, 23.421], [3.827, 4.323, 23.426], [10.039, 8.164, 16.454], [7.833, 2.14, 16.129], [5.694, 4.021, 13.847], [1.241, 6.075, 22.318], [5.047, 7.716, 16.243], [6.38, 5.982, 19.946], [6.491, 6.069, 22.323], [7.605, 7.822, 22.036], [5.076, 4.321, 21.841], [10.328, 0.822, 21.838], [0.913, 6.276, 20.097], [10.373, 6.074, 23.791], [2.403, 9.511, 17.394], [3.538, 3.261, 15.869], [3.922, 1.678, 18.331], [2.354, 7.826, 22.03], [2.356, 0.825, 22.033], [9.107, 9.649, 19.94], [6.49, 2.568, 22.324], [7.827, 2.728, 17.952], [1.238, 9.575, 22.319], [9.023, 1.692, 19.022], [4.988, 4.458, 19.729], [10.369, 9.575, 23.794], [1.241, 2.574, 22.321], [2.679, 2.574, 23.85], [1.017, 3.53, 17.067], [8.851, 4.542, 17.625], [0.933, 8.259, 18.111], [6.114, 3.894, 18.014], [5.115, 9.57, 23.792], [9.078, 4.319, 23.422], [5.121, 2.57, 23.798], [5.123, 6.074, 23.797], [7.926, 9.571, 23.857], [2.355, 4.324, 22.035], [1.115, 9.499, 20.286], [0.02, 0.656, 19.762], [10.327, 4.32, 21.836], [5.114, 0.767, 19.7], [9.222, 9.943, 16.946], [6.233, 9.568, 20.18], [5.156, 2.035, 16.591], [7.255, 6.059, 17.908], [6.443, 0.94, 18.128], [9.233, 9.056, 14.637], [3.838, 6.295, 19.839], [7.714, 9.614, 18.428], [5.706, 5.849, 16.299], [8.93, 5.313, 13.257], [6.448, 2.36, 12.79], [2.021, 7.135, 13.896], [9.887, 4.348, 15.099], [1.412, 8.735, 15.71], [9.183, 0.756, 15.135], [0.528, 1.656, 14.846], [3.96, 6.932, 14.808], [5.01, 1.263, 11.829], [2.371, 4.949, 14.272], [2.137, 6.093, 18.451]]}, "structure_after_r2SCAN": {"cell_angstrom": [10.5, 10.5, 29.0], "elements": "Si Si O O O O Si Si O Si Si Si O O Si O O O O O Si Si Si O Si Si O O Si Si O Si O O O O O Si Si O O O O O O O O O O O Si O Si O O O Si O O O Si O O O O O O O O Si Si O O O O O Hf Hf Hf O O O Hf O O O O O Hf O Hf O Hf O O O O Hf O O Hf O Hf Hf Hf O O Hf Hf O Hf O O O O O Hf O O O O O Hf Hf Hf O Hf O Hf O O O O O O Hf O O O O O Hf O Hf O O Lu Lu O O O Lu O Dy Lu Dy O O Lu O O O O Lu", "tags": "11101110100010000010101010011111000100001110011001001010010111100110010111211111121212222121212112221222111211222212111221212112221111222222112111111111111111111111", "positions_angstrom": [[9.427, 8.464, 13.117], [8.086, 1.066, 9.114], [1.86, 5.694, 9.452], [2.651, 1.291, 7.139], [4.087, 10.046, 13.48], [8.487, 1.2, 12.846], [4.588, 10.32, 11.942], [8.625, 1.405, 6.03], [8.869, 6.578, 15.826], [2.862, 2.906, 7.07], [1.826, 6.92, 8.422], [10.411, 3.842, 5.98], [7.999, 7.774, 12.619], [6.499, 3.457, 7.303], [7.624, 4.631, 7.347], [4.256, 3.054, 6.148], [7.015, 5.874, 6.523], [8.949, 10.359, 5.607], [5.925, 9.359, 11.762], [7.37, 8.236, 5.481], [9.588, 0.651, 11.746], [3.783, 0.12, 7.177], [2.795, 4.436, 9.847], [3.461, 9.398, 6.146], [6.75, 7.995, 11.558], [7.291, 8.768, 8.688], [8.755, 1.414, 7.673], [0.113, 4.145, 12.608], [0.431, 3.242, 11.32], [8.233, 3.872, 10.114], [0.348, 1.661, 11.707], [4.289, 6.574, 11.115], [2.096, 7.242, 5.276], [6.136, 8.044, 7.798], [7.091, 1.838, 5.544], [3.107, 6.948, 12.098], [9.135, 4.276, 6.893], [0.604, 6.722, 5.764], [6.324, 7.329, 6.334], [3.176, 3.6, 8.528], [10.364, 7.135, 13.218], [9.99, 9.614, 12.131], [7.474, 2.43, 9.788], [7.843, 4.937, 8.911], [9.776, 2.42, 5.398], [7.467, 8.02, 10.101], [1.776, 8.31, 9.301], [1.421, 3.504, 6.563], [3.222, 7.095, 7.599], [9.851, 3.599, 10.123], [3.409, 7.758, 6.121], [8.639, 8.682, 7.728], [9.896, 5.39, 16.376], [4.869, 7.239, 5.612], [3.295, 9.819, 11.096], [10.0, 7.893, 5.499], [8.78, 8.806, 6.08], [4.279, 7.696, 9.93], [7.026, 10.352, 8.936], [7.807, 4.22, 11.65], [5.088, 10.316, 14.713], [5.797, 6.7, 11.762], [6.141, 9.114, 14.96], [5.224, 0.85, 6.952], [3.758, 9.966, 8.638], [1.951, 3.487, 10.829], [4.136, 5.045, 10.541], [0.204, 5.249, 5.143], [0.657, 6.54, 7.381], [3.236, 8.934, 9.744], [5.748, 2.313, 6.431], [9.129, 0.517, 10.202], [1.552, 0.785, 17.959], [6.145, 2.776, 20.15], [8.136, 2.751, 23.772], [3.675, 7.829, 17.537], [10.494, 8.132, 19.713], [4.482, 4.97, 14.869], [5.038, 8.133, 19.557], [6.338, 8.153, 17.894], [4.201, 10.325, 16.113], [2.886, 6.256, 23.766], [2.34, 2.713, 18.287], [10.578, 2.754, 23.715], [9.06, 7.701, 18.24], [8.138, 6.25, 23.767], [2.88, 9.755, 23.77], [10.532, 8.006, 21.758], [9.283, 8.003, 23.345], [0.726, 6.271, 16.666], [6.696, 9.751, 22.245], [1.445, 2.524, 20.029], [9.284, 1.0, 23.347], [5.834, 1.244, 14.558], [7.809, 4.497, 21.955], [4.0, 9.816, 19.125], [3.424, 4.356, 18.689], [4.03, 1.002, 23.345], [5.282, 1.001, 21.76], [7.811, 0.998, 21.959], [1.422, 3.471, 15.056], [5.282, 8.0, 21.758], [4.03, 8.004, 23.342], [4.032, 4.503, 23.346], [10.205, 8.293, 16.389], [7.956, 2.298, 16.075], [5.85, 4.062, 13.866], [1.446, 6.256, 22.239], [5.173, 7.836, 16.156], [6.573, 6.167, 19.86], [6.696, 6.25, 22.244], [7.81, 8.002, 21.957], [5.282, 4.501, 21.762], [10.533, 1.002, 21.759], [1.116, 6.451, 20.03], [10.579, 6.255, 23.712], [2.573, 9.642, 17.328], [3.708, 3.348, 15.82], [4.149, 1.832, 18.232], [2.56, 8.006, 21.951], [2.561, 1.005, 21.953], [9.319, 9.823, 19.86], [6.695, 2.748, 22.245], [8.016, 2.878, 17.912], [1.444, 9.755, 22.24], [9.242, 1.857, 18.944], [5.197, 4.633, 19.66], [10.574, 9.755, 23.714], [1.447, 2.754, 22.242], [2.885, 2.755, 23.771], [1.204, 3.672, 16.995], [9.06, 4.675, 17.59], [1.095, 8.418, 18.034], [6.33, 4.082, 17.947], [5.321, 9.751, 23.712], [9.283, 4.499, 23.342], [5.327, 2.751, 23.719], [5.329, 6.255, 23.718], [8.131, 9.751, 23.778], [2.561, 4.504, 21.955], [1.322, 9.666, 20.198], [0.243, 0.829, 19.683], [10.533, 4.5, 21.756], [5.313, 0.93, 19.616], [9.388, 10.093, 16.865], [6.427, 9.728, 20.101], [5.414, 2.176, 16.487], [7.429, 6.198, 17.798], [6.65, 1.084, 18.057], [9.35, 9.135, 14.573], [4.039, 6.457, 19.774], [7.904, 9.745, 18.37], [5.848, 5.977, 16.215], [9.011, 5.342, 13.272], [6.543, 2.413, 12.698], [2.086, 7.168, 13.889], [10.064, 4.45, 15.063], [1.561, 8.845, 15.632], [9.274, 0.858, 15.075], [0.629, 1.737, 14.794], [4.033, 7.01, 14.783], [5.084, 1.32, 11.736], [2.504, 5.002, 14.195], [2.333, 6.231, 18.386]]}, "notes_on_the_results": {"known_limit": "Where our DFT code holds a lanthanide's 4f shell in the core, it uses pslibrary's PAW files with an added f projector. That projector was set by agreement with VASP, so a repeat in VASP isn't wholly independent. "}, "run_times": ["melt and quench of 2 cells with the learned potential PET-MAD, 64 runs (164 atoms): 2,667 to 5,602 s each on 4 vCPUs (AMD EPYC, Intel Xeon).", "r²SCAN relaxation in our DFT code, 127 runs (164 atoms): 112 to 2,844 s each on 16 vCPUs (AMD EPYC, Intel Xeon).", "HSE06 single point in our DFT code, 4 runs (164 atoms): 563 to 2,771 s each on 16 vCPUs (AMD EPYC, Intel Xeon)."]}